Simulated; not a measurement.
{"material": "amorphous As₄₀Te₄₂Se₁₈", "nominal_atomic_percent": {"As": 40.0, "Se": 18.0, "Te": 42.0}, "how_its_cells_were_made": "A learned potential (a NEP) cooled 6 melts of about 100 atoms (starting temperature 1200 K) at 0.7 K/ps, under 0.3 GPa, and another, PET-MAD, annealed them. VASP, in r²SCAN+rVV10 without spin, then relaxed each glass's atoms and volume at 0 K. The melts were cooled under a load, which was chosen to bring six trial glasses near their measured densities. So fast a quench leaves more disorder than a real glass has, and the composition may really crystallise or unmix.", "cell": "Number 6 of 6. One cell's values scatter about the glass's.", "atoms_in_the_cell": {"As": 40, "Se": 18, "Te": 42}, "structure": {"method": "A learned potential's quench, last relaxed in r²SCAN+rVV10 by our DFT code.", "cubic_cell_side_angstrom": 14.721, "positions_angstrom": {"As": [[2.27, 8.88, 10.88], [6.34, 1.12, 14.2], [2.93, 10.41, 0.98], [2.05, 5.23, 6.21], [4.77, 8.71, 10.85], [3.44, 12.71, 0.15], [14.52, 14.6, 5.92], [3.25, 0.64, 13.61], [8.81, 8.21, 8.48], [4.89, 9.26, 8.4], [11.81, 14.11, 8.43], [12.24, 11.48, 1.32], [6.08, 2.88, 10.16], [9.12, 13.42, 3.5], [9.19, 13.4, 12.32], [11.78, 5.1, 9.09], [0.48, 10.21, 1.0], [8.18, 2.43, 4.01], [13.83, 4.44, 4.02], [5.8, 3.89, 6.43], [9.03, 7.6, 3.43], [2.49, 8.51, 8.39], [11.85, 5.63, 3.1], [11.15, 11.86, 9.33], [14.61, 2.83, 2.29], [1.36, 6.27, 2.64], [7.98, 8.82, 1.5], [1.45, 2.92, 12.01], [0.47, 6.79, 13.96], [13.61, 3.35, 0.03], [6.47, 11.72, 2.59], [13.14, 0.01, 10.47], [12.42, 12.44, 3.68], [7.43, 0.38, 2.83], [4.25, 12.39, 10.95], [8.78, 6.34, 6.95], [11.99, 9.1, 6.58], [8.56, 6.54, 13.02], [8.83, 11.57, 14.11], [8.99, 4.81, 1.56]], "Se": [[5.86, 9.39, 2.56], [3.0, 7.51, 1.42], [11.25, 14.55, 3.56], [1.01, 0.56, 12.67], [1.87, 4.09, 1.74], [10.56, 12.93, 0.47], [5.55, 10.61, 11.97], [4.12, 5.41, 7.39], [3.4, 3.07, 13.46], [2.99, 6.43, 4.4], [8.4, 0.8, 0.64], [13.28, 12.84, 7.0], [14.65, 9.13, 13.63], [12.07, 5.13, 0.68], [5.62, 2.03, 7.93], [6.98, 3.97, 2.57], [5.82, 12.49, 0.38], [6.51, 3.47, 13.47]], "Te": [[2.08, 2.64, 5.69], [6.93, 14.66, 11.92], [12.1, 1.3, 14.3], [10.11, 9.87, 4.23], [7.95, 10.6, 5.95], [2.4, 2.59, 9.58], [8.55, 13.35, 6.08], [4.53, 2.75, 4.45], [14.08, 2.96, 7.64], [12.48, 12.4, 11.54], [0.02, 13.58, 3.46], [2.91, 10.39, 3.63], [2.22, 13.9, 6.72], [9.04, 3.95, 13.69], [1.8, 14.52, 9.35], [10.69, 7.72, 14.02], [4.87, 11.84, 8.46], [10.37, 2.82, 2.59], [8.64, 12.2, 10.05], [6.76, 6.86, 0.23], [5.64, 5.49, 10.5], [1.91, 11.37, 11.45], [8.52, 3.82, 9.83], [2.93, 0.2, 1.45], [12.68, 4.23, 11.46], [4.46, 12.59, 4.06], [3.07, 6.6, 13.53], [2.79, 5.6, 10.71], [13.68, 9.04, 8.78], [12.24, 2.96, 5.5], [1.06, 10.55, 7.57], [9.94, 9.89, 12.43], [11.07, 1.49, 11.33], [14.5, 6.49, 11.44], [14.15, 5.75, 8.05], [10.83, 7.49, 9.92], [11.33, 6.54, 6.15], [14.36, 12.56, 0.17], [12.65, 8.19, 2.69], [7.09, 7.46, 5.17], [9.82, 1.68, 8.63], [14.06, 9.09, 4.94]]}}, "density": {"method": "The volume that VASP's r²SCAN+rVV10 gave after the learned potential's quench.", "known_error": "It was about 4% under the measured density in 32 chalcogenide glasses and films.", "g_per_cm3": 5.09}, "thermal_conductivity": {"method": "Calculated by the harmonic theory of Allen and Feldman, in r²SCAN+rVV10 without spin, by our plane-wave PAW DFT code. That relaxed the cell's atoms again at its volume, to 0.003 eV/Å, and found its force constants by perturbation theory, at 300 eV and Γ. They were interpolated to 4×4×4 wavevectors. The long-ranged forces of the Born charges are left out in this cell, where the filled and empty levels at that k-point, which may be a defect's, lie within 0.5 eV, and the levels there are smeared by 0.05 eV. A mode's diffusivity sums its couplings to the others by the heat flux, and we gave that sum's delta function a Gaussian's standard deviation of 0.33 meV, which is four spacings of the lower half of the modes. The modes have Bose–Einstein statistics, and the structure is frozen at every temperature. Anharmonicity, the long free paths of sound waves, any electrons' heat and a film's interfaces are left out.", "known_error": "It usually reads low, and it failed its check on changes. For about 35 chalcogenide glasses and films at room temperature, it gave a median of about 0.75 of the measured value, and 0.6 to 1.15 for eight in ten. Most bulk selenides read about 0.7, as did Ge₂Sb₂Te₅, the best-measured film, while one laboratory's films and two Te-rich glasses mostly read high. It followed the changes among bulk Ge–Ga–Se glasses, but among like tellurides it did worse than assuming none. Other temperatures are unchecked, and many such glasses soften or crystallise below 600 K.", "cautions": ["Some of these results are doubtful; see the notes after them."], "at_300_k_w_per_m_k": 0.118, "along_x_y_and_z_at_300_k_w_per_m_k": [0.116, 0.12, 0.119], "by_temperature_w_per_m_k": {"100 K": 0.11, "150 K": 0.115, "200 K": 0.117, "250 K": 0.117, "300 K": 0.118, "400 K": 0.119, "500 K": 0.119, "600 K": 0.119}, "notes_on_the_results": {"cautions": ["In this cell, some interpolated modes away from Γ are imaginary, and are left out."]}}, "run_times": ["r²SCAN+rVV10 relaxation, perturbation theory and Allen–Feldman sums in our DFT code (100 atoms): 1,093 s on 16 vCPUs (AMD EPYC)."]}